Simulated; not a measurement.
{"formula": "NpCo2Ge2", "space_group": "I4/mmm", "property": "relaxed structure and formation energy", "method": {"name": "r²SCAN", "program": "dft", "known_error": "On compounds of Pa to Cm in our tests, with or without rVV10, it missed over 50 measured formation enthalpies by 0.07 to 0.08 eV per atom and 147 volumes by 2.2% on average."}, "notes": ["A learned potential took the relaxation's first steps, and DFT finished it. No distortion of lower symmetry was looked for, except any that an order of spins or orbitals brings, so the crystal may be unstable against one.", "The values with spin–orbit coupling rest on a further run, with no atom moved and the spins started along c. All the others leave it out. With Pa to Cm we haven't tested the coupling's effect on the formation energy, which can differ much between functionals.", "The hull is built from a list of measured and predicted phases of these elements, in the same method. Most of those were relaxed by a learned potential and then loosely by DFT, which in a few left the potential's cell as it was.", "In our tests the cohesive energies of 22 transition metals missed by 0.4 eV per atom on average, and a compound carries its elements' errors in proportion.", "In our tests the cohesive energies of Th to Cm missed by up to 1 eV per atom.", "The states at the Fermi level are averaged over about 0.1 eV.", "r²SCAN puts the magnetic metals Cr, Fe and Co too low in energy beside many of their compounds, so one that has been made can seem unstable, most of all where that element is among its competing phases. In our tests, the formation energies of CoSb, Co₂P, Zr₂Co, HfCo₂, FeGe, FeSi and Cr₃Si lay about 0.1 to 0.2 eV per atom above measured ones, but those of Pt's alloys with Cr or Fe (CrPt₃, FePt, FePt₃ and Fe₃Pt) lay about as far below.", "A partly filled 5f shell has several states in r²SCAN, and a calculation can end in one that is up to 0.1 eV per atom above the lowest, with another gap and another ranking of the magnetic orders. In our tests, r²SCAN's volumes for metals with moments on uranium, plutonium or americium ran from 6% too small to 15% too large.", "The moments on neptunium are the spins alone, without the orbital moment, which opposes the spin and is usually as large or larger. The real moments on neptunium, and their order, may be quite different, and in many such metals they vanish.", "Neptunium has no stable isotope, so this crystal is radioactive.", "DFT can miss strong correlation in the 5f bands of neptunium, so the real states at the Fermi level may be quite different.", "r²SCAN can give a metal moments that are too large, or that the real one lacks, and can choose the wrong order."], "caution": "Some of these results are doubtful; see the notes after them.", "structure": {"cell": {"a": 4.082, "c": 9.753}, "sites": [["Np", "2a", 0, 0, 0], ["Co", "4d", 0, 0.5, 0.25], ["Ge", "4e", 0, 0, 0.3682]], "relaxed_in": "r²SCAN", "before_relaxation": {"source": "a calculated one from the Materials Project", "left_out_as_compressed": true, "compared_with": "the relaxed cell, which is over 3% larger"}}, "values": {"formation_energy_eV_per_atom": -0.446, "energy_above_hull_meV_per_atom": 0, "cohesive_energy_eV_per_atom": 4.76, "band_gap_eV": 0.0, "states_at_fermi_level_per_eV_per_atom": 0.51, "unenhanced_sommerfeld_coefficient_mJ_per_K2_per_mol_of_atoms": 1.2, "density_g_per_cm3": 10.22, "volume_Å3_per_atom": 16.25, "magnetic_order": "antiferromagnetic", "kind_of_order_is_decided_in_this_method": true, "net_moment_μB_per_formula_unit": 0.0, "formation_energy_with_spin_orbit_eV_per_atom": -0.426, "band_gap_with_spin_orbit_eV": 0.0, "states_at_fermi_level_with_spin_orbit_per_eV_per_atom": 0.52, "dimensions_of_bonding": 3, "is_polar": false, "nearest_neighbours_Å": {"Co–Ge": 2.34, "Np–Ge": 3.16}, "neighbours": {"Np": "8 Ge at 3.16 Å and 8 Co at 3.18 Å [2 more Ge at 3.59 Å]", "Co": "4 Ge at 2.34 Å, 4 Co at 2.89 Å and 4 Np at 3.18 Å", "Ge": "4 Co at 2.34 Å, 1 Ge at 2.57 Å and 4 Np at 3.16 Å [1 more Np at 3.59 Å]"}, "lowest_mixture_of_other_formulas": [{"formula": "NpCoGe2", "space_group": "P2_1/m", "share_of_atoms": 0.8, "formation_energy_eV_per_atom": -0.501, "structure_is_by_analogy": true}, {"formula": "Co", "share_of_atoms": 0.2}], "energy_above_that_mixture_meV_per_atom": -45}, "notes_on_the_results": {"notes": ["The formation energy is relative to α-Np, ferromagnetic fcc Co (lower in r²SCAN than its usual form) and diamond Ge.", "Learned potentials relaxed some other structures of this formula and put them higher, and DFT didn't calculate them. The nearest is in space group P4/nmm, and is estimated to lie about 65 meV per atom higher.", "The relaxed crystal is itself among the listed phases, one from the Materials Project, and the Materials Project or the COD lists a sample in its space group.", "In its magnetic order, a distortion strains the crystal by up to 1.6% and shifts atoms by up to 0.02 Å, which is averaged out in the structure that is given."]}, "run_times": {"relaxation_and_ground_state": ["r²SCAN single point, 11 runs (spin-polarised): from 17 s (5 atoms, 128 k-points) to 71 s (10 atoms, 216 k-points, light settings) on 4 vCPUs (AMD EPYC), summing to 6.2 min.", "r²SCAN single point, 5 runs (10 atoms, spin-polarised): from 24 s (216 k-points, light settings) to 1.8 min (256 k-points, light settings) on 16 vCPUs, summing to 4.0 min.", "r²SCAN single point (10 atoms, 576 k-points, spin-polarised): 7.6 min on 32 vCPUs (AMD EPYC).", "r²SCAN relaxation (5 atoms, 512 k-points, spin-polarised, 6 steps): 2.2 min on 4 vCPUs (AMD EPYC).", "r²SCAN relaxation, 2 runs (10 atoms, 240 k-points, spin-polarised): 2.6 min (6 steps) and 8.6 min (14 steps) on 16 vCPUs (AMD EPYC).", "r²SCAN relaxation (10 atoms, 576 k-points, spin-polarised, 7 steps): 17 min on 32 vCPUs (AMD EPYC).", "r²SCAN relaxation, with its SCF unconverged (10 atoms, 576 k-points, spin-polarised): 4.5 min on 16 vCPUs (AMD EPYC).", "r²SCAN single point with band energies (10 atoms, 576 k-points, bands at 415 k-points, spin-polarised): 6.9 min on 32 vCPUs (AMD EPYC).", "r²SCAN single point with density of states (10 atoms, 5×5×5 k-mesh, 10×10×10 k-mesh for the density of states, spin-polarised): 3.3 min on 16 vCPUs (AMD EPYC).", "r²SCAN+SOC single point with density of states (10 atoms, 5×5×5 k-mesh, 10×10×10 k-mesh for the density of states): 21 min on 16 vCPUs (AMD EPYC).", "Together these used 29 vCPU-hours."]}}